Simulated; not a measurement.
{"formula": "RbSb4F13", "space_group": "I4/m", "property": "large polarons", "method": {"name": "r²SCAN+rVV10, by Fröhlich's model and Feynman's solution of it, from the band masses, the Born charges and the vibrations at Γ, with the response to a field in r²SCAN", "program": "dft", "known_error": "In our tests on six simple semiconductors and halides, the electrons' coupling lay within 20% of the value that follows from measurements in five (listed by Devreese, arXiv:cond-mat/0004497) and was half of it in CuCl (whose measured phonon we took from memory), and holes, edges of d or f bands and compounds of Pb, Bi or Po weren't tested."}, "notes": ["Spin–orbit coupling is left out. Where an edge is made of the levels of Sb, other than s levels, it can change that carrier's mass severalfold, and the other values change with the mass.", "Masses are in electron masses, at the polar phonons' energy from each band edge, and α is the Fröhlich coupling. The model leaves out short-range forces, which can trap a carrier whatever its α.", "Here k is in the reciprocal vectors of the cell that is given.", "The remaining notes are on the crystal's structure and ground state.", "The gap of a halide in r²SCAN+rVV10 is typically 25 to 35% too narrow, by our tests."], "caution": "Some of these results are doubtful; see the notes after them.", "structure": {"cell": {"a": 9.95, "c": 5.753}, "sites": [["Rb", "2a", 0, 0, 0], ["Sb", "8h", 0.2233, 0.4976, 0], ["F", "2b", 0, 0, 0.5], ["F", "8h", 0.0654, 0.6178, 0], ["F", "16i", 0.1151, 0.2087, 0.2596]], "relaxed_in": "r²SCAN+rVV10", "starting_structure": "a calculated one from the Materials Cloud three-dimensional crystals database, as copied in the data set Massive Atomic Diversity"}, "values": {"electron_frohlich_coupling": null, "electron_polaron_binding_meV": null, "electron_polaron_mass_m_e": null, "hole_frohlich_coupling": null, "hole_polaron_binding_meV": null, "hole_polaron_mass_m_e": null, "mean_longitudinal_polar_phonon_meV": null}, "ground_state": {"method": "r²SCAN+rVV10", "program": "dft", "energy_above_hull_meV_per_atom": 71, "magnetic_order": "none"}, "notes_on_the_results": {"notes": ["A vibration at Γ is imaginary, at 122i cm⁻¹, so the crystal would distort. That vibration's kinetic energy is 71% F and 27% Sb.", "ε∞ is 2.65. What follows is for the undistorted crystal, and leaves out any vibration that stays imaginary with the long wave's own field. By the others, 1/ε∞ − 1/ε₀, as a mean over directions, is 0.281. The longitudinal polar modes that screen most lie between 10 and 75 meV. One mean stands for them only roughly. Of all this, only ε∞ counts as a value.", "Electrons, at a point near k = (0, 0, 0.48): the conductivity mass is 1.5, and α uses ⟨√m⟩² = 1.5. Summed over the polar modes, α is 8.06, and with a mean phonon of 29 meV the length √(ħ/2mω) is 9.2 Å. The polaron is bound by 288 meV, and its mass is 53. The polaron's binding and mass are unsure, since so strongly coupled a carrier may well trap itself and hop, which a large polaron's model doesn't describe. Another valley at the zone-boundary point k = (0.5, 0.5, 0.5), 0.10 eV further from the gap, is left out. None of these numbers for the electrons counts as a value, since the crystal would distort.", "Holes, at the zone-boundary point k = (0.5, 0.5, 0.5): the conductivity mass is 5.8, and α uses ⟨√m⟩² = 5.8. Summed over the polar modes, α is 15.62, and with a mean phonon of 29 meV the length √(ħ/2mω) is 4.7 Å. The polaron is bound by 845 meV, and its mass is 5500. The polaron's binding and mass are unsure, since so strongly coupled a carrier may well trap itself and hop, which a large polaron's model doesn't describe. None of these numbers for the holes counts as a value, since the crystal would distort.", "The remaining notes are on the crystal's structure and ground state.", "The crystal lies 71 meV per atom above another structure of this formula, one built by analogy with a form of KSb₄F₁₃, in space group I-4."]}, "run_times": {"this_property": ["r²SCAN+rVV10 finite-difference Γ-point phonons with their ground state (18 atoms, 32 k-points): 86 s on 16 vCPUs (Intel Xeon).", "r²SCAN DFPT permittivity and Born charges with their ground state (18 atoms, 32 k-points, further k-points of its own for the field's response): 12 s on 4 vCPUs (AMD EPYC 9R45).", "r²SCAN+rVV10 single point with band energies, 2 runs (18 atoms, 32 k-points, bands at 98 k-points): 12 to 16 s each on 16 vCPUs (Intel Xeon).", "r²SCAN+rVV10 single point with band energies, 2 runs (18 atoms, 32 k-points, bands at 4 k-points): 10 s each on 4 vCPUs (Intel Xeon).", "Together these used 33 vCPU-minutes."]}}